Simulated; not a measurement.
{"material": "Al₀.₈₇₅Ga₀.₁₂₅N/In₀.₀₆₂₅Al₀.₉₃₇₅N on AlN(0001)", "family": "junctions of wurtzite nitrides and oxides", "design": {"substrate": "AlN", "face": "0001", "first": "Al0.875Ga0.125N", "second": "In0.0625Al0.9375N"}, "junction": "Al₀.₈₇₅Ga₀.₁₂₅N/In₀.₀₆₂₅Al₀.₉₃₇₅N on AlN(0001)", "substrate": "AlN", "face": "0001", "method": "VASP. Each layer is strained to the substrate's lattice and relaxed in r²SCAN+rVV10. Its band edges are HSE06's, plus the shift that spin–orbit coupling gives the valence edge in r²SCAN. A superlattice of the two, relaxed in r²SCAN, lines them up. An alloy's conduction edge is the centre of its lowest unfolded valley.", "check_against_measurements": {"summary": "Against ten measured wurtzite junctions, all with GaN or ZnO as one side, changes in the barrier for holes were worse than predicting none. That comes from ScAlN on GaN, which missed a second-hand value (Jin et al., 2020, as quoted by Lonergan et al., 2026) by 0.79 eV. Our DFT code gives the same barrier within 0.01, and the cause is unchecked. Scandium was left out of these rules after that was seen. The other nine missed by 0.07 on average, where their measured barriers average only 0.11 and none is over 0.25, so they miss the bar too. Of four barriers for electrons, two came out at about half the measured value, and one at over twice it. Larger barriers are unchecked, and the gaps weren't scored.", "properties": {"barrier for electrons": {"bar": "missed, with only four measured junctions against the six needed, which were 0.18 eV off on barriers that average 0.33", "least_change_taken_as_resolved": "0.35 eV"}, "barrier for holes": {"bar": "missed, with an error in a change of 0.25 eV, or 0.09 without one junction with scandium, where predicting no change has 0.17 and the bar is half of that", "least_change_taken_as_resolved": "0.35 eV"}}, "failed": {"barrier for holes, counting one junction with scandium, which was then left out of the family": "an error in a change of 0.25 eV, against a bar of 0.09 and 0.17 for predicting no change"}}, "limits": "The atoms are at rest and the interfaces abrupt. Each layer is taken as coherent and uniform, whether or not it could be grown so. This method's gaps are mostly too small, by up to about 0.3 eV in cubic III–V compounds, 0.5 in cubic II–VI ones and 0.9 in ZnO, so it can close a narrow gap that is really open. On this polar face the layers' polarisation gives them fields. The barriers are the steps at the interfaces, without those. An alloy's small cell can split its top valence bands without any strain, which lifts its valence edge. The small cell also mixes the valleys, so the conduction edge can lie 0.3 eV above the cell's lowest level, and is then uncertain by about 0.1. The line-up is the mean over two cuts of the alloy's cell, of which the first is shown.", "definition": "A barrier is the step in energy that a carrier meets in passing from the first layer into the second, as the mean of the superlattice's two interfaces. For electrons it is the second layer's conduction edge less the first's, and for holes the first layer's valence edge less the second's.", "barriers_eV": {"HSE06": {"electrons": -0.218, "holes": -0.121}, "HSE06 with spin–orbit coupling": {"electrons": -0.218, "holes": -0.134}}, "alignment_as_calculated": "of type I, with both carriers in the second layer, though its smaller barrier is near enough to zero for the method's error to change the type", "fields_along_0001_in_the_superlattices_layers_MV_per_cm": [0.5, -0.9], "first_layer": {"material": "Al0.875Ga0.125N", "cell": "one special quasirandom structure of 32 atoms", "unstrained_a_by_Vegards_law_A": 3.112, "mean_strain_in_plane_percent": -0.32, "strain_along_growth_axis_percent": 0.25, "mean_tensile_stress_in_plane_GPa": -1.5, "mean_bond_lengths_A": {"Al–N": 1.886, "Ga–N": 1.937}, "band_gap_eV": {"HSE06": 5.328, "HSE06 with spin–orbit coupling": 5.327}, "HSE06_valleys_above_conduction_edge_eV": {"Γ": [0.0], "U": [0.86, 0.86, 0.86], "K": [1.01], "M": [1.7, 1.74, 1.7]}, "r2SCAN_splitting_of_top_two_valence_bands_by_strain_and_the_cells_low_symmetry_eV": 0.08, "structure_before_relaxing": {"cell_A": [[6.204, 0.0, 0.0], [-3.102, 5.373, 0.0], [0.0, 0.0, 10.011]], "symbols": ["Al", "N", "Al", "N", "Al", "N", "Al", "N", "Al", "N", "Al", "N", "Al", "N", "Al", "N", "Al", "N", "Al", "N", "Al", "N", "Ga", "N", "Al", "N", "Al", "N", "Ga", "N", "Al", "N"], "positions_A": [[-0.0, 1.791, 1.251], [-0.0, 1.791, 3.129], [1.551, 0.895, 3.754], [1.551, 0.895, 0.626], [-0.0, 1.791, 6.257], [-0.0, 1.791, 8.134], [1.551, 0.895, 8.76], [1.551, 0.895, 5.631], [-1.551, 4.477, 1.251], [-1.551, 4.477, 3.129], [-0.0, 3.582, 3.754], [-0.0, 3.582, 0.626], [-1.551, 4.477, 6.257], [-1.551, 4.477, 8.134], [-0.0, 3.582, 8.76], [-0.0, 3.582, 5.631], [3.102, 1.791, 1.251], [3.102, 1.791, 3.129], [4.653, 0.895, 3.754], [4.653, 0.895, 0.626], [3.102, 1.791, 6.257], [3.102, 1.791, 8.134], [4.653, 0.895, 8.76], [4.653, 0.895, 5.631], [1.551, 4.477, 1.251], [1.551, 4.477, 3.129], [3.102, 3.582, 3.754], [3.102, 3.582, 0.626], [1.551, 4.477, 6.257], [1.551, 4.477, 8.134], [3.102, 3.582, 8.76], [3.102, 3.582, 5.631]]}, "structure_after_relaxing": {"cell_A": [[6.204, 0.0, 0.0], [-3.102, 5.373, 0.0], [0.0, 0.0, 10.017]], "symbols": ["Al", "N", "Al", "N", "Al", "N", "Al", "N", "Al", "N", "Al", "N", "Al", "N", "Al", "N", "Al", "N", "Al", "N", "Al", "N", "Ga", "N", "Al", "N", "Al", "N", "Ga", "N", "Al", "N"], "positions_A": [[0.008, 1.793, 1.251], [0.006, 1.791, 3.143], [1.551, 0.893, 3.743], [1.551, 0.896, 0.635], [0.003, 1.792, 6.236], [0.034, 1.812, 8.132], [1.551, 0.895, 8.751], [1.551, 0.892, 5.644], [-1.551, 4.479, 1.239], [-1.551, 4.481, 3.133], [-0.004, 3.581, 3.732], [-0.002, 3.58, 0.645], [-1.551, 4.478, 6.247], [-1.551, 4.477, 8.154], [-0.007, 3.579, 8.763], [-0.037, 3.564, 5.622], [3.094, 1.793, 1.251], [3.096, 1.791, 3.143], [4.653, 0.898, 3.729], [4.653, 0.898, 0.707], [3.099, 1.792, 6.236], [3.068, 1.812, 8.132], [4.653, 0.904, 8.773], [4.653, 0.935, 5.626], [1.551, 4.47, 1.249], [1.551, 4.474, 3.148], [3.106, 3.581, 3.732], [3.104, 3.58, 0.645], [1.551, 4.475, 6.242], [1.551, 4.44, 8.191], [3.109, 3.579, 8.763], [3.139, 3.564, 5.622]]}}, "second_layer": {"material": "In0.0625Al0.9375N", "cell": "one special quasirandom structure of 32 atoms", "unstrained_a_by_Vegards_law_A": 3.129, "mean_strain_in_plane_percent": -0.86, "strain_along_growth_axis_percent": 0.61, "mean_tensile_stress_in_plane_GPa": -4.1, "mean_bond_lengths_A": {"Al–N": 1.887, "In–N": 2.075}, "band_gap_eV": {"HSE06": 4.989, "HSE06 with spin–orbit coupling": 4.974}, "HSE06_valleys_above_conduction_edge_eV": {"Γ": [0.0], "U": [0.98, 0.98, 0.98], "K": [1.11], "M": [1.83, 1.83, 1.83]}, "r2SCAN_splitting_of_top_two_valence_bands_by_strain_and_the_cells_low_symmetry_eV": 0.031, "structure_before_relaxing": {"cell_A": [[6.204, 0.0, 0.0], [-3.102, 5.373, 0.0], [0.0, 0.0, 10.086]], "symbols": ["In", "N", "Al", "N", "Al", "N", "Al", "N", "Al", "N", "Al", "N", "Al", "N", "Al", "N", "Al", "N", "Al", "N", "Al", "N", "Al", "N", "Al", "N", "Al", "N", "Al", "N", "Al", "N"], "positions_A": [[-0.0, 1.791, 1.261], [-0.0, 1.791, 3.152], [1.551, 0.895, 3.782], [1.551, 0.895, 0.63], [-0.0, 1.791, 6.304], [-0.0, 1.791, 8.195], [1.551, 0.895, 8.826], [1.551, 0.895, 5.674], [-1.551, 4.477, 1.261], [-1.551, 4.477, 3.152], [-0.0, 3.582, 3.782], [-0.0, 3.582, 0.63], [-1.551, 4.477, 6.304], [-1.551, 4.477, 8.195], [-0.0, 3.582, 8.826], [-0.0, 3.582, 5.674], [3.102, 1.791, 1.261], [3.102, 1.791, 3.152], [4.653, 0.895, 3.782], [4.653, 0.895, 0.63], [3.102, 1.791, 6.304], [3.102, 1.791, 8.195], [4.653, 0.895, 8.826], [4.653, 0.895, 5.674], [1.551, 4.477, 1.261], [1.551, 4.477, 3.152], [3.102, 3.582, 3.782], [3.102, 3.582, 0.63], [1.551, 4.477, 6.304], [1.551, 4.477, 8.195], [3.102, 3.582, 8.826], [3.102, 3.582, 5.674]]}, "structure_after_relaxing": {"cell_A": [[6.204, 0.0, 0.0], [-3.102, 5.373, 0.0], [0.0, 0.0, 10.095]], "symbols": ["In", "N", "Al", "N", "Al", "N", "Al", "N", "Al", "N", "Al", "N", "Al", "N", "Al", "N", "Al", "N", "Al", "N", "Al", "N", "Al", "N", "Al", "N", "Al", "N", "Al", "N", "Al", "N"], "positions_A": [[-0.0, 1.791, 1.289], [-0.0, 1.791, 3.398], [1.572, 0.883, 3.831], [1.671, 0.826, 0.558], [0.0, 1.791, 6.292], [-0.0, 1.791, 8.209], [1.566, 0.887, 8.778], [1.564, 0.888, 5.72], [-1.54, 4.483, 1.237], [-1.545, 4.481, 3.16], [0.0, 3.606, 3.831], [0.0, 3.721, 0.558], [-1.559, 4.473, 6.305], [-1.564, 4.47, 8.189], [0.0, 3.599, 8.778], [-0.0, 3.597, 5.72], [3.102, 1.779, 1.237], [3.102, 1.784, 3.16], [4.632, 0.883, 3.831], [4.533, 0.826, 0.558], [3.102, 1.801, 6.305], [3.102, 1.806, 8.189], [4.638, 0.887, 8.778], [4.64, 0.888, 5.72], [1.54, 4.483, 1.237], [1.545, 4.481, 3.16], [3.102, 3.582, 3.762], [3.102, 3.582, 0.648], [1.559, 4.473, 6.305], [1.564, 4.47, 8.189], [3.102, 3.582, 8.821], [3.102, 3.582, 5.666]]}}, "superlattice_before_relaxing": {"cell_A": [[6.204, 0.0, 0.0], [-3.102, 5.373, 0.0], [0.0, 0.0, 30.169]], "symbols": ["Al", "N", "Al", "N", "Al", "N", "Al", "N", "Al", "N", "Al", "N", "Al", "N", "Al", "N", "Al", "N", "Al", "N", "Al", "N", "Ga", "N", "Al", "N", "Al", "N", "Ga", "N", "Al", "N", "Al", "N", "Al", "N", "Al", "N", "Al", "N", "Al", "N", "Al", "N", "Al", "N", "Al", "N", "In", "N", "Al", "N", "Al", "N", "Al", "N", "Al", "N", "Al", "N", "Al", "N", "Al", "N", "Al", "N", "Al", "N", "Al", "N", "Al", "N", "Al", "N", "Al", "N", "Al", "N", "Al", "N", "In", "N", "Al", "N", "Al", "N", "Al", "N", "Al", "N", "Al", "N", "Al", "N", "Al", "N"], "positions_A": [[0.008, 1.793, 1.251], [0.006, 1.791, 3.143], [1.551, 0.893, 3.743], [1.551, 0.896, 0.635], [0.003, 1.792, 6.236], [0.034, 1.812, 8.132], [1.551, 0.895, 8.751], [1.551, 0.892, 5.644], [-1.551, 4.479, 1.239], [-1.551, 4.481, 3.133], [-0.004, 3.581, 3.732], [-0.002, 3.58, 0.645], [-1.551, 4.478, 6.247], [-1.551, 4.477, 8.154], [-0.007, 3.579, 8.763], [-0.037, 3.564, 5.622], [3.094, 1.793, 1.251], [3.096, 1.791, 3.143], [4.653, 0.898, 3.729], [4.653, 0.898, 0.707], [3.099, 1.792, 6.236], [3.068, 1.812, 8.132], [4.653, 0.904, 8.773], [4.653, 0.935, 5.626], [1.551, 4.47, 1.249], [1.551, 4.474, 3.148], [3.106, 3.581, 3.732], [3.104, 3.58, 0.645], [1.551, 4.475, 6.242], [1.551, 4.44, 8.191], [3.109, 3.579, 8.763], [3.139, 3.564, 5.622], [0.008, 1.793, 11.269], [0.006, 1.791, 13.161], [1.551, 0.893, 13.761], [1.551, 0.896, 10.652], [-1.551, 4.479, 11.256], [-1.551, 4.481, 13.151], [-0.004, 3.581, 13.75], [-0.002, 3.58, 10.662], [3.094, 1.793, 11.269], [3.096, 1.791, 13.161], [4.653, 0.898, 13.746], [4.653, 0.898, 10.724], [1.551, 4.47, 11.266], [1.551, 4.474, 13.165], [3.106, 3.581, 13.75], [3.104, 3.58, 10.662], [-0.0, 1.791, 16.315], [-0.0, 1.791, 18.424], [1.572, 0.883, 18.857], [1.671, 0.826, 15.584], [-0.0, 1.791, 21.318], [-0.0, 1.791, 23.235], [1.566, 0.887, 23.804], [1.564, 0.888, 20.746], [-1.54, 4.483, 16.263], [-1.545, 4.481, 18.186], [-0.0, 3.606, 18.857], [-0.0, 3.721, 15.584], [-1.559, 4.473, 21.331], [-1.564, 4.47, 23.215], [-0.0, 3.599, 23.804], [0.0, 3.597, 20.746], [3.102, 1.779, 16.263], [3.102, 1.784, 18.186], [4.632, 0.883, 18.857], [4.533, 0.826, 15.584], [3.102, 1.801, 21.331], [3.102, 1.806, 23.215], [4.638, 0.887, 23.804], [4.64, 0.888, 20.746], [1.54, 4.483, 16.263], [1.545, 4.481, 18.186], [3.102, 3.582, 18.788], [3.102, 3.582, 15.674], [1.559, 4.473, 21.331], [1.564, 4.47, 23.215], [3.102, 3.582, 23.847], [3.102, 3.582, 20.692], [-0.0, 1.791, 26.41], [-0.0, 1.791, 28.519], [1.572, 0.883, 28.952], [1.671, 0.826, 25.679], [-1.54, 4.483, 26.358], [-1.545, 4.481, 28.281], [-0.0, 3.606, 28.952], [-0.0, 3.721, 25.679], [3.102, 1.779, 26.358], [3.102, 1.784, 28.281], [4.632, 0.883, 28.952], [4.533, 0.826, 25.679], [1.54, 4.483, 26.358], [1.545, 4.481, 28.281], [3.102, 3.582, 28.883], [3.102, 3.582, 25.769]]}, "superlattice_after_relaxing": {"cell_A": [[6.204, 0.0, 0.0], [-3.102, 5.373, 0.0], [0.0, 0.0, 30.169]], "symbols": ["Al", "N", "Al", "N", "Al", "N", "Al", "N", "Al", "N", "Al", "N", "Al", "N", "Al", "N", "Al", "N", "Al", "N", "Al", "N", "Ga", "N", "Al", "N", "Al", "N", "Ga", "N", "Al", "N", "Al", "N", "Al", "N", "Al", "N", "Al", "N", "Al", "N", "Al", "N", "Al", "N", "Al", "N", "In", "N", "Al", "N", "Al", "N", "Al", "N", "Al", "N", "Al", "N", "Al", "N", "Al", "N", "Al", "N", "Al", "N", "Al", "N", "Al", "N", "Al", "N", "Al", "N", "Al", "N", "Al", "N", "In", "N", "Al", "N", "Al", "N", "Al", "N", "Al", "N", "Al", "N", "Al", "N", "Al", "N"], "positions_A": [[0.001, 1.79, 1.224], [0.002, 1.79, 3.124], [1.548, 0.896, 3.733], [1.566, 0.887, 0.664], [0.004, 1.792, 6.229], [0.035, 1.812, 8.122], [1.551, 0.896, 8.744], [1.55, 0.894, 5.632], [-1.555, 4.477, 1.254], [-1.555, 4.478, 3.139], [-0.004, 3.578, 3.724], [0.0, 3.599, 0.667], [-1.549, 4.479, 6.238], [-1.549, 4.478, 8.143], [-0.007, 3.578, 8.757], [-0.037, 3.563, 5.612], [3.101, 1.794, 1.256], [3.1, 1.794, 3.143], [4.655, 0.9, 3.728], [4.638, 0.887, 0.668], [3.098, 1.791, 6.229], [3.068, 1.81, 8.122], [4.655, 0.906, 8.764], [4.654, 0.935, 5.621], [1.555, 4.476, 1.259], [1.555, 4.476, 3.15], [3.106, 3.581, 3.739], [3.101, 3.582, 0.63], [1.549, 4.475, 6.239], [1.549, 4.44, 8.185], [3.11, 3.579, 8.747], [3.138, 3.564, 5.623], [0.007, 1.794, 11.273], [0.004, 1.792, 13.175], [1.568, 0.885, 13.734], [1.549, 0.897, 10.646], [-1.555, 4.476, 11.242], [-1.56, 4.473, 13.131], [-0.0, 3.602, 13.731], [-0.003, 3.577, 10.654], [3.095, 1.8, 11.252], [3.098, 1.803, 13.138], [4.636, 0.885, 13.723], [4.655, 0.899, 10.715], [1.556, 4.467, 11.246], [1.56, 4.468, 13.134], [3.102, 3.582, 13.758], [3.105, 3.58, 10.637], [-0.001, 1.791, 16.327], [0.0, 1.791, 18.436], [1.572, 0.883, 18.867], [1.672, 0.824, 15.605], [0.0, 1.791, 21.325], [0.0, 1.791, 23.243], [1.566, 0.886, 23.81], [1.564, 0.888, 20.756], [-1.541, 4.482, 16.278], [-1.545, 4.48, 18.2], [0.0, 3.606, 18.867], [-0.001, 3.722, 15.603], [-1.559, 4.472, 21.339], [-1.564, 4.47, 23.223], [0.0, 3.599, 23.81], [0.0, 3.596, 20.756], [3.103, 1.779, 16.276], [3.103, 1.784, 18.199], [4.632, 0.883, 18.867], [4.532, 0.825, 15.598], [3.102, 1.8, 21.339], [3.102, 1.805, 23.223], [4.638, 0.886, 23.81], [4.64, 0.888, 20.756], [1.541, 4.483, 16.275], [1.545, 4.481, 18.199], [3.102, 3.582, 18.799], [3.102, 3.582, 15.685], [1.559, 4.472, 21.339], [1.564, 4.47, 23.223], [3.102, 3.582, 23.852], [3.102, 3.582, 20.703], [-0.0, 1.791, 26.412], [-0.001, 1.791, 28.521], [1.572, 0.883, 28.949], [1.672, 0.826, 25.685], [-1.541, 4.483, 26.361], [-1.546, 4.48, 28.283], [-0.0, 3.607, 28.951], [-0.0, 3.721, 25.685], [3.102, 1.779, 26.361], [3.102, 1.785, 28.283], [4.631, 0.882, 28.949], [4.532, 0.826, 25.685], [1.541, 4.483, 26.361], [1.546, 4.48, 28.284], [3.102, 3.582, 28.887], [3.102, 3.582, 25.773]]}, "run_times": ["r²SCAN+rVV10 relaxation of a strained layer in VASP, 2 runs (32 atoms): 736 to 1,158 s each on 16 vCPUs (AMD EPYC, Intel Xeon).", "r²SCAN and HSE06 levels of a strained layer in VASP, 2 runs (32 atoms): 778 to 827 s each on 16 vCPUs (AMD EPYC, Intel Xeon).", "r²SCAN levels of a strained layer, without and with spin–orbit coupling, in VASP, 2 runs (32 atoms): 345 to 411 s each on 16 vCPUs (Intel Xeon).", "r²SCAN relaxation of the superlattice in VASP, 2 runs (96 atoms): 1,467 to 3,901 s each on 60 vCPUs (AMD EPYC)."]}